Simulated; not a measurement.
{"formula": "Rh2Cu2Zn3", "space_group": "R-3m", "property": "relaxed structure and formation energy", "method": {"name": "r²SCAN", "program": "dft", "known_error": "On alloys and other crystals with few anions or none in our tests, it missed measured formation enthalpies by 0.05 eV per atom and volumes by 1.5% on average. Its competing phases and elements may have used any of our builds. Put on one zero, their energies agreed within 0.13 meV per atom in nine of ten, but about one magnetic run in fifty ended in another state."}, "notes": ["A learned potential took the relaxation's first steps, and DFT finished it. No distortion of lower symmetry was looked for, except any that an order of spins or orbitals brings, so the crystal may be unstable against one.", "The hull is built from a list of measured and predicted phases of these elements, in the same method. Most of those were relaxed by a learned potential and then loosely by DFT, which in a few left the potential's cell as it was.", "In our tests the cohesive energies of 22 transition metals missed by 0.4 eV per atom on average, and a compound carries its elements' errors in proportion.", "The states at the Fermi level are averaged over about 0.1 eV.", "A label such as Zn1 counts that element's sites, in the structure's order.", "The formation energy is relative to fcc Rh, fcc Cu and hcp Zn.", "Our list of phases has no other structure of this formula, so none was compared."], "structure": {"cell": {"a": 4.15, "c": 18.154}, "sites": [["Rh", "6c", 0, 0, 0.2843], ["Cu", "6c", 0, 0, 0.14], ["Zn", "3a", 0, 0, 0], ["Zn", "6c", 0, 0, 0.4295]], "relaxed_in": "r²SCAN", "before_relaxation": {"source": "a calculated one from the Alexandria database", "space_group": "R-3m", "cell": {"a": 4.214, "c": 18.421}, "sites": [["Rh", "6c", 0, 0, 0.2843], ["Cu", "6c", 0, 0, 0.1399], ["Zn", "3a", 0, 0, 0], ["Zn", "6c", 0, 0, 0.4291]]}}, "values": {"formation_energy_eV_per_atom": -0.252, "energy_above_hull_meV_per_atom": 89, "cohesive_energy_eV_per_atom": 3.55, "band_gap_eV": 0.0, "states_at_fermi_level_per_eV_per_atom": 0.42, "unenhanced_sommerfeld_coefficient_mJ_per_K2_per_mol_of_atoms": 0.98, "density_g_per_cm3": 9.74, "volume_Å3_per_atom": 12.89, "magnetic_order": "none", "dimensions_of_bonding": 3, "is_polar": false, "nearest_neighbours_Å": {"Cu–Zn": 2.52, "Rh–Zn": 2.54}, "neighbours": {"Rh": "7 Zn (3 at 2.54, 3 at 2.56 and 1 at 2.64 Å), 4 Cu (1 at 2.62 and 3 at 2.91 Å) and 3 Rh at 2.99 Å", "Cu": "7 Zn (3 at 2.52, 1 at 2.54 and 3 at 2.98 Å), 3 Cu at 2.58 Å and 4 Rh (1 at 2.62 and 3 at 2.91 Å)", "Zn1": "2 Cu at 2.54 Å, 6 Rh at 2.56 Å and 6 Zn at 2.96 Å", "Zn2": "6 Cu (3 at 2.52 and 3 at 2.98 Å), 4 Rh (3 at 2.54 and 1 at 2.64 Å) and 4 Zn (1 at 2.56 and 3 at 2.96 Å)"}, "lowest_mixture_of_other_formulas": [{"formula": "Rh2CuZn3", "space_group": "Cmmm", "share_of_atoms": 0.857, "formation_energy_eV_per_atom": -0.398, "structure_is_from": "Alexandria"}, {"formula": "Cu", "share_of_atoms": 0.143}], "energy_above_that_mixture_meV_per_atom": 89}, "notes_on_the_results": {"notes": ["No lower state came from starting with parallel or opposed spins."]}, "run_times": {"relaxation_and_ground_state": ["The learned potential PET-MAD, first guess at the structure, which DFT may not use (7 atoms): 10 s on 4 vCPUs (Intel Xeon).", "r²SCAN single point, 9 runs: from 7 s (7 atoms, 108 k-points, spin-polarised) to 16 s (14 atoms, 196 k-points, spin-polarised, light settings) on 4 vCPUs (AMD EPYC), summing to 1.7 min.", "r²SCAN single point, 2 runs (14 atoms, 196 k-points, spin-polarised, light settings): 14 to 16 s each on 16 vCPUs (AMD EPYC).", "r²SCAN relaxation (7 atoms, 500 k-points, 5 steps): 14 s on 4 vCPUs (AMD EPYC).", "r²SCAN single point with band energies (7 atoms, 500 k-points, bands at 264 k-points): 16 s on 4 vCPUs (AMD EPYC).", "Together these used 17 vCPU-minutes."]}}